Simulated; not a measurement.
{"formula": "K4V(CN)6", "space_group": "P2_1/c", "property": "magnetic ground state among collinear orders", "method": {"name": "r²SCAN", "program": "dft", "known_error": "On insulators without a U in our tests, it told rightly whether a magnet has a net moment or is an antiferromagnet in 124 of 135, missed measured ordered moments by 0.4 μB on average, and gave an order to 9 of 22 that really have none. Its competing phases and elements may have used any of our builds. Put on one zero, their energies agreed within 0.13 meV per atom in nine of ten, but about one magnetic run in fifty ended in another state."}, "notes": ["The moments are spins alone, and a site's is that within a sphere whose radius is about 0.4 of its atom's shortest bond.", "A label such as N1 counts that element's sites, in the structure's order."], "caution": "Some of these results are doubtful; see the notes after them.", "structure": {"cell": {"a": 7.475, "b": 21.444, "c": 8.517, "beta": 106.53}, "sites": [["K", "4e", 0.196, 0.2488, 0.1749], ["K", "4e", 0.2243, 0.0487, 0.9325], ["K", "4e", 0.2303, 0.046, 0.4315], ["K", "4e", 0.3022, 0.6387, 0.2018], ["V", "4e", 0.321, 0.6252, 0.7044], ["C", "4e", 0.1323, 0.5942, 0.8329], ["C", "4e", 0.1351, 0.5922, 0.4831], ["C", "4e", 0.171, 0.7108, 0.6663], ["C", "4e", 0.4522, 0.5358, 0.7358], ["C", "4e", 0.4908, 0.1567, 0.9247], ["C", "4e", 0.4932, 0.1562, 0.5706], ["N", "4e", 0.0265, 0.5767, 0.9015], ["N", "4e", 0.032, 0.5721, 0.3635], ["N", "4e", 0.0779, 0.7444, 0.1433], ["N", "4e", 0.3854, 0.1708, 0.9972], ["N", "4e", 0.3913, 0.1699, 0.4435], ["N", "4e", 0.4785, 0.5138, 0.2488]], "relaxed_in": "r²SCAN", "starting_structure": "a calculated one from the Materials Cloud three-dimensional crystals database, as copied in the data set Massive Atomic Diversity"}, "values": {"magnetic_order": "ferrimagnetic", "kind_of_order_is_decided_in_this_method": false, "net_moment_μB_per_formula_unit": 1.5, "magnetisation_T": 0.053, "site_moments_μB": {"V": [1.75, -1.75], "N1": [0.04, -0.04], "N2": [0.04, -0.04], "N3": [0.04, -0.04], "N4": [0.04, -0.04], "N5": [0.04, -0.04], "N6": [0.04, -0.04]}, "list_of_orders": [{"order": "spins opposed in half of the V–V pairs at 6.84 Å, none at 7.31 Å and all at 7.38 Å", "energy_meV_per_magnetic_atom": -0.9}, {"order": "spins opposed in half of the V–V pairs at 6.84 Å, all at 7.31 Å and all at 7.38 Å", "energy_meV_per_magnetic_atom": -0.8}, {"order": "spins opposed in half of the V–V pairs at 6.84 Å, all at 7.31 Å and none at 7.38 Å", "energy_meV_per_magnetic_atom": -0.8}, {"order": "spins opposed in half of the V–V pairs at 6.84 Å, none at 7.31 Å and none at 7.38 Å", "energy_meV_per_magnetic_atom": -0.8}, {"order": "spins opposed in all of the V–V pairs at 6.84 Å, all at 7.31 Å and all at 7.38 Å", "energy_meV_per_magnetic_atom": -0.6}, {"order": "the ground state's order (spins opposed in half of the V–V pairs at 6.84 Å, half at 7.31 Å and half at 7.38 Å)", "energy_meV_per_magnetic_atom": -0.3}, {"order": "parallel spins", "energy_meV_per_magnetic_atom": 0}]}, "ground_state": {"method": "r²SCAN", "program": "dft", "energy_above_hull_meV_per_atom": 122}, "notes_on_the_results": {"notes": ["By their coarse meshes of k-points, the list's energies can be several meV off.", "The lowest orders that were compared lie within 1 meV per magnetic atom of each other, so in this method the crystal would order only below about 10 K, if at all, unless other pairs of spins couple more strongly.", "The magnetic order is undecided, since the lowest states are too close to rank with confidence. One of them has opposed spins and no net moment, and the values are for another. Spins are opposed in half of the V–V pairs at 6.84 Å and in half at 7.31 Å.", "No state is clearly lower than this one, of those found from 15 collinear starts. The list's distances and energies, per V, are from rougher runs with fewer k-points, on the structure relaxed from parallel spins. With the full k-points, and relaxed only where that promised a gain, this state lies 0.3 meV per V below parallel spins. Relaxing this order promised next to no gain, so its structure is the one to which the parallel start relaxed. The gap depends on the order: in r²SCAN and on the same k-points, another state, with opposed spins and no net moment, has a gap that is 0.18 eV wider. The list leaves out further states, from −0.5 up.", "Without a U, the gap in r²SCAN of a compound with moments on an open d shell can be several times too narrow."]}}